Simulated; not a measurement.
{"material": "amorphous SiO₂/largely crystalline HfO₂ with an oxide layer of 75% Pb and 25% V", "family": "dipole layers between amorphous silica and largely crystalline hafnia", "design": {"dopant": "Pb", "codopant": "V", "share": 25}, "added_cations_1e14_per_cm2": {"Pb": 5.44, "V": 1.81}, "method": "Learned potentials made this structure. NEP89 quenched the two films, and PET-MAD relaxed them, and then, with every mass set to 25 u, melted the middle of the stack at 5000 K, held it at 3200 K for 4.5 ps, cooled it to 1400 K in 9 ps and then to 100 K, and relaxed it. r²SCAN at 500 eV (PAW, Γ point, dipole correction) then relaxed it for up to 12 steps, towards 0.12 eV/Å. Atoms tagged 0 stayed where the potentials put them, and those tagged 2 moved as one body. The undoped stacks' and crystalline oxides' values were calculated beforehand in the DFT code, with the same PAW files. A threshold shift is the vacuum step of a blank, which is the same stack with a layer of HfO₂, less this stack's.", "check_against_measurements": "This method missed its check: for six elements, differences between mean shifts were 0.32 V off, where 0.25 was allowed and predicting no change gives 0.44. That supports a large change's direction, and not its size. The other quantities are unchecked. No measured shift was compared for Pb. No measured shift was compared for V.", "limits": "There is no silicon channel, gate metal or fixed charge, and the layer was put at the interface by hand. The potentials have no explicit long-range electrostatics. PET-MAD's energies favour large dipoles more than r²SCAN's do, so it probably exaggerates differences between layers. The slab's free faces can set its gap. The melt's height is fixed by an assumed volume for each oxide, which the added thickness mostly repeats.", "note": "This is one small glass. Its step scatters from glass to glass by 0.6 to 1.2 V, depending on the layer, so only the mean of many is a prediction. A state's shares are as the DFT code divides it among the atoms, and another division would give other shares.", "zero_of_the_shifts": "The blank only adds HfO₂ to HfO₂, which should shift nothing, yet its vacuum step lies 0.26 ± 0.05 V from that of the stack with no layer, for an unknown cause. So the zero of these shifts is unsure by about that much, and those from the blank were mostly more negative than the measured ones.", "threshold_shift_of_all_cells_V": {"mean": -0.784, "standard_error": 0.07, "cells": 127, "mean_from_the_stack_with_no_layer": -0.523}, "r2SCAN": {"vacuum_step_hafnia_less_silica_eV": -0.793, "slab_gap_eV": 2.521, "highest_filled_state_shares": {"O": 0.72, "Si": 0.0, "Hf": 0.05, "Pb": 0.23, "V": 0.01}, "lowest_empty_state_shares": {"O": 0.28, "Si": 0.0, "Hf": 0.04, "Pb": 0.02, "V": 0.67}, "threshold_shift_V": -1.048, "largest_force_left_eV_per_angstrom": 0.303, "dopants": {"Pb": {"effective_coordination_number": 3.39, "oxygen_bond_angstrom": 2.323, "share_of_its_oxygens_on_Si": 0.28, "share_of_its_oxygens_on_Hf": 0.56}, "V": {"effective_coordination_number": 3.9, "oxygen_bond_angstrom": 1.708, "share_of_its_oxygens_on_Si": 0.12, "share_of_its_oxygens_on_Hf": 0.5}}, "Si_O_Si_bridges": 45, "oxygens_on_one_Si": 6, "O_O_bonds": 0}, "structure_from_the_learned_potentials": {"cell_angstrom": [10.5, 10.5, 30.0], "elements": "O Si O Si O O Si Si O Si O Si O O O O Si O O O O Si Si O O O Si O O O O O Si O O O O Si O O O O Si O O Si Si Si O O O Si O O Si O O O O O O Si Si O O O O O Si Si Si Si O Hf O O Hf O O O Hf Hf O O O Hf O Hf O Hf O O Hf O O O O Hf O O O O O Hf Hf O O Hf Hf O O Hf Hf O Hf O O Hf O O O O O O O O Hf O Hf O Hf O O O O O O Hf O O O Hf Hf Hf O O Pb O Pb Pb O Pb O O Pb O V O Pb O O O V", "tags": "0011100001111100010101111001100101010111011010111111001101100000000000111122222221121211112122221211111121212222222221211112222111221212111121111111111111111111111", "positions_angstrom": [[10.264, 2.8, 5.506], [2.263, 7.018, 7.05], [3.748, 5.64, 13.194], [7.078, 10.494, 12.209], [4.138, 8.399, 13.611], [3.798, 2.827, 8.295], [10.419, 5.594, 7.546], [8.931, 3.667, 6.015], [3.517, 6.931, 6.047], [3.181, 7.029, 13.966], [4.811, 1.266, 10.185], [3.796, 2.522, 9.906], [5.623, 0.3, 19.127], [4.195, 8.981, 10.021], [2.628, 7.058, 8.631], [5.298, 7.05, 7.871], [6.586, 6.3, 8.463], [8.017, 9.442, 12.938], [7.691, 7.498, 8.528], [8.83, 6.391, 10.636], [1.378, 5.684, 6.867], [0.873, 3.491, 12.787], [4.107, 10.065, 13.378], [9.04, 2.363, 9.905], [1.623, 2.054, 12.869], [4.754, 1.205, 6.354], [3.985, 2.627, 6.691], [6.592, 9.954, 10.749], [3.083, 10.475, 12.181], [5.816, 10.239, 8.325], [1.142, 0.468, 6.136], [3.149, 6.772, 15.56], [9.658, 3.0, 8.576], [0.64, 0.194, 11.125], [2.437, 2.69, 6.143], [1.702, 4.588, 11.849], [10.167, 6.987, 8.322], [7.435, 5.658, 11.206], [4.023, 3.868, 10.875], [5.64, 0.017, 13.059], [7.506, 3.908, 5.229], [1.669, 8.396, 10.576], [5.286, 10.219, 9.852], [3.308, 9.922, 7.446], [9.898, 3.17, 12.203], [5.055, 7.336, 6.284], [0.602, 9.49, 10.032], [9.059, 7.458, 9.404], [6.365, 5.799, 9.981], [7.744, 1.496, 12.071], [9.605, 8.855, 10.004], [3.278, 5.114, 11.688], [1.452, 8.335, 6.542], [1.031, 9.946, 8.543], [3.062, 7.786, 10.008], [2.374, 1.908, 10.385], [5.306, 8.948, 6.06], [3.471, 6.496, 10.881], [7.027, 6.308, 12.591], [5.923, 6.235, 5.418], [10.247, 4.506, 8.728], [1.723, 9.815, 7.121], [6.281, 4.722, 5.99], [6.855, 5.044, 7.479], [4.933, 3.802, 6.062], [8.547, 2.899, 7.398], [9.44, 5.187, 6.325], [0.447, 2.175, 7.991], [0.943, 2.064, 6.421], [4.836, 10.209, 7.019], [1.942, 1.003, 11.661], [8.557, 2.732, 11.408], [4.171, 5.344, 17.681], [0.641, 9.094, 19.163], [0.619, 6.332, 24.708], [0.614, 8.774, 24.77], [9.369, 2.386, 24.347], [2.365, 6.382, 22.749], [4.114, 6.331, 24.706], [2.366, 1.134, 22.765], [2.365, 7.628, 24.338], [3.937, 3.926, 19.428], [0.523, 5.243, 21.138], [9.365, 9.106, 22.956], [3.666, 0.428, 14.642], [5.868, 2.386, 24.347], [4.007, 10.458, 21.096], [5.885, 1.516, 20.65], [7.63, 5.219, 21.079], [2.549, 6.792, 20.668], [5.862, 6.386, 22.749], [2.275, 2.834, 19.082], [0.618, 4.969, 23.231], [2.366, 3.852, 22.95], [7.617, 8.774, 24.771], [0.616, 3.531, 24.766], [7.652, 0.065, 21.054], [9.366, 7.63, 24.34], [7.71, 2.491, 20.637], [1.726, 7.392, 13.4], [0.595, 2.524, 20.956], [6.547, 5.875, 18.847], [4.03, 2.495, 20.89], [9.362, 6.672, 20.662], [4.116, 10.221, 23.247], [0.595, 10.45, 21.129], [9.369, 6.382, 22.753], [0.6, 3.998, 19.527], [7.617, 10.222, 23.25], [5.868, 3.857, 22.952], [7.617, 1.089, 24.724], [2.367, 2.384, 24.348], [0.616, 10.221, 23.248], [9.37, 3.852, 22.948], [7.62, 4.968, 23.229], [0.62, 1.087, 24.724], [4.114, 8.772, 24.768], [9.431, 1.288, 20.577], [4.117, 1.086, 24.723], [1.816, 1.581, 16.421], [2.572, 7.913, 18.87], [0.796, 4.968, 17.176], [4.175, 5.266, 20.993], [5.867, 9.11, 22.96], [7.62, 3.531, 24.762], [5.867, 1.138, 22.765], [5.865, 7.628, 24.338], [7.589, 7.814, 20.788], [2.192, 6.486, 17.32], [4.383, 7.83, 20.578], [4.116, 4.968, 23.231], [2.365, 9.107, 22.957], [0.75, 7.861, 17.216], [9.367, 1.133, 22.767], [4.46, 2.366, 16.66], [7.614, 6.334, 24.702], [2.236, 10.453, 19.19], [2.287, 1.328, 20.677], [0.73, 7.771, 20.729], [5.207, 8.03, 17.9], [4.116, 3.529, 24.764], [7.761, 3.919, 19.162], [4.06, 9.499, 19.194], [6.049, 6.647, 20.747], [7.639, 4.055, 11.388], [3.772, 10.226, 17.229], [0.048, 2.992, 16.2], [6.298, 6.159, 16.061], [9.402, 6.533, 17.14], [7.639, 9.44, 18.973], [2.248, 5.413, 19.24], [6.772, 7.923, 14.027], [9.7, 0.038, 18.976], [9.422, 7.873, 18.981], [6.155, 3.611, 15.665], [0.652, 4.268, 14.184], [5.533, 6.42, 17.518], [9.556, 2.794, 18.951], [10.416, 6.369, 13.274], [5.788, 3.231, 19.243], [7.656, 3.744, 17.171], [9.39, 5.322, 19.118], [3.418, 1.066, 16.29]]}, "structure_after_r2SCAN": {"cell_angstrom": [10.5, 10.5, 30.0], "elements": "O Si O Si O O Si Si O Si O Si O O O O Si O O O O Si Si O O O Si O O O O O Si O O O O Si O O O O Si O O Si Si Si O O O Si O O Si O O O O O O Si Si O O O O O Si Si Si Si O Hf O O Hf O O O Hf Hf O O O Hf O Hf O Hf O O Hf O O O O Hf O O O O O Hf Hf O O Hf Hf O O Hf Hf O Hf O O Hf O O O O O O O O Hf O Hf O Hf O O O O O O Hf O O O Hf Hf Hf O O Pb O Pb Pb O Pb O O Pb O V O Pb O O O V", "tags": "0011100001111100010101111001100101010111011010111111001101100000000000111122222221121211112122221211111121212222222221211112222111221212111121111111111111111111111", "positions_angstrom": [[10.264, 2.8, 5.506], [2.263, 7.018, 7.05], [3.913, 5.494, 13.094], [7.124, 10.462, 12.18], [4.317, 8.266, 13.368], [3.798, 2.827, 8.295], [10.419, 5.594, 7.546], [8.931, 3.667, 6.015], [3.517, 6.931, 6.047], [3.554, 6.873, 13.964], [4.841, 1.225, 10.183], [3.822, 2.467, 9.891], [6.896, 0.176, 19.027], [4.225, 8.947, 10.025], [2.628, 7.058, 8.631], [5.298, 7.05, 7.871], [6.586, 6.3, 8.463], [8.049, 9.43, 12.95], [7.691, 7.498, 8.528], [8.845, 6.378, 10.614], [1.378, 5.684, 6.867], [0.904, 3.457, 12.796], [4.198, 9.934, 13.306], [9.049, 2.355, 9.897], [1.67, 2.026, 12.879], [4.754, 1.205, 6.354], [3.985, 2.627, 6.691], [6.659, 9.91, 10.711], [3.094, 10.415, 12.205], [5.816, 10.239, 8.325], [1.142, 0.468, 6.136], [4.116, 6.602, 15.451], [9.658, 3.0, 8.576], [0.66, 0.171, 11.144], [2.437, 2.69, 6.143], [1.745, 4.554, 11.84], [10.167, 6.987, 8.322], [7.464, 5.66, 11.211], [4.061, 3.818, 10.818], [5.665, 0.034, 12.956], [7.506, 3.908, 5.229], [1.679, 8.379, 10.589], [5.325, 10.184, 9.858], [3.308, 9.922, 7.446], [9.944, 3.125, 12.186], [5.055, 7.336, 6.284], [0.611, 9.48, 10.037], [9.059, 7.457, 9.405], [6.38, 5.796, 9.985], [7.784, 1.472, 12.053], [9.614, 8.853, 10.0], [3.332, 5.045, 11.634], [1.452, 8.335, 6.542], [1.031, 9.946, 8.543], [3.074, 7.768, 10.012], [2.41, 1.847, 10.388], [5.306, 8.948, 6.06], [3.444, 6.459, 10.869], [7.075, 6.314, 12.595], [5.923, 6.235, 5.418], [10.247, 4.506, 8.728], [1.723, 9.815, 7.121], [6.281, 4.722, 5.99], [6.855, 5.044, 7.479], [4.933, 3.802, 6.062], [8.547, 2.899, 7.398], [9.44, 5.187, 6.325], [0.447, 2.175, 7.991], [0.943, 2.064, 6.421], [4.836, 10.209, 7.019], [1.977, 0.961, 11.68], [8.587, 2.72, 11.404], [5.402, 5.201, 17.609], [1.916, 8.937, 19.139], [1.892, 6.173, 24.646], [1.887, 8.615, 24.708], [10.641, 2.227, 24.285], [3.638, 6.222, 22.687], [5.387, 6.172, 24.644], [3.639, 0.974, 22.703], [3.638, 7.468, 24.276], [5.213, 3.812, 19.44], [1.736, 5.054, 21.079], [10.638, 8.947, 22.894], [3.789, 0.064, 14.705], [7.141, 2.227, 24.285], [5.297, 10.324, 21.008], [7.146, 1.354, 20.579], [8.876, 5.046, 21.008], [3.884, 6.702, 20.624], [7.135, 6.226, 22.686], [3.582, 2.725, 19.097], [1.891, 4.809, 23.169], [3.639, 3.692, 22.888], [8.89, 8.615, 24.709], [1.889, 3.371, 24.704], [8.912, -0.089, 20.986], [10.638, 7.47, 24.278], [8.991, 2.331, 20.504], [1.986, 7.172, 13.906], [1.835, 2.354, 20.858], [7.82, 5.757, 18.749], [5.326, 2.372, 20.877], [10.646, 6.504, 20.613], [5.389, 10.061, 23.185], [1.86, 10.283, 21.06], [10.642, 6.222, 22.69], [1.877, 3.872, 19.464], [8.89, 10.063, 23.188], [7.14, 3.697, 22.89], [8.89, 0.929, 24.662], [3.639, 2.224, 24.286], [1.889, 10.061, 23.186], [10.643, 3.693, 22.886], [8.892, 4.809, 23.167], [1.892, 0.928, 24.662], [5.387, 8.613, 24.706], [10.701, 1.114, 20.508], [5.39, 0.927, 24.661], [2.965, 1.564, 16.782], [3.844, 7.791, 18.813], [2.006, 4.783, 17.207], [5.471, 5.159, 20.964], [7.14, 8.951, 22.898], [8.892, 3.372, 24.7], [7.14, 0.978, 22.703], [7.138, 7.469, 24.276], [8.882, 7.655, 20.784], [3.396, 6.299, 17.31], [5.718, 7.707, 20.445], [5.389, 4.808, 23.169], [3.638, 8.947, 22.894], [1.991, 7.692, 17.224], [10.64, 0.974, 22.704], [5.57, 2.128, 16.042], [8.887, 6.174, 24.64], [3.504, 10.32, 19.141], [3.571, 1.192, 20.62], [2.032, 7.6, 20.691], [6.4, 7.856, 17.681], [5.388, 3.37, 24.702], [9.006, 3.768, 19.064], [5.318, 9.388, 19.054], [7.35, 6.501, 20.694], [7.686, 4.055, 11.398], [5.017, 10.151, 17.121], [0.943, 2.748, 16.403], [7.504, 5.959, 15.926], [10.658, 6.418, 17.064], [8.9, 9.257, 18.934], [3.521, 5.291, 19.247], [6.881, 7.887, 14.092], [10.948, -0.119, 18.909], [10.693, 7.733, 18.972], [7.4, 3.442, 15.488], [0.69, 4.258, 14.169], [6.782, 6.247, 17.412], [10.846, 2.652, 18.794], [10.689, 6.337, 13.256], [7.03, 3.085, 19.14], [8.91, 3.51, 17.067], [10.618, 5.169, 19.056], [4.383, 0.914, 16.193]]}, "run_times": ["melt and quench of 2 cells with the learned potential PET-MAD, 64 runs (163 atoms): 3,244 to 5,828 s each on 4 vCPUs (AMD EPYC, Intel Xeon).", "r²SCAN relaxation, 127 runs (163 atoms): 108 to 819 s each on 16 vCPUs (AMD EPYC, Intel Xeon).", "HSE06 single point, 4 runs (163 atoms): 756 to 891 s each on 16 vCPUs (AMD EPYC)."]}